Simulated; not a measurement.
{"formula": "AuGaS2", "space_group": "Cc", "property": "effective masses", "method": {"name": "r²SCAN without spin–orbit coupling or phonons, as the bare bands' conductivity masses, averaged over each edge's carriers at 300 K", "program": "The DFT code and BoltzTraP2 26.3.1", "known_error": "In our tests against HSE06 with spin–orbit coupling, r²SCAN's mean masses were 8% off for the electrons of 12 semiconductors and 13% off for the holes of nine, which were mostly too light."}, "notes": ["A carrier's mass is the harmonic mean over directions.", "The distance to the next band is the least at one k-point, among the states within 0.1 eV of the edge.", "Spin–orbit coupling on its heavy atoms can change the masses markedly.", "Coordinates of k are in the reciprocal axes of the conventional cell.", "The remaining notes are on the crystal's structure and ground state.", "The gap in r²SCAN is typically 20 to 30% too narrow, by our tests.", "With spin–orbit coupling a gap in r²SCAN is usually too narrow, so it needn't be nearer the real one than the gap without."], "caution": "The crystal's structure or ground state is in some doubt; see the notes after the results.", "values": {"electron_mass_mₑ": 0.42, "electron_masses_by_direction_mₑ": {"at 15° from [101]": 0.3, "at 8° from [10−1]": 0.47, "along b": 0.56}, "electron_density_of_states_mass_mₑ": 0.67, "effective_density_of_conduction_states_at_300_K_per_cm3": 1.4e+19, "conduction_bottom_at": "near k = (0, 0.11, 0)", "distance_to_the_next_conduction_band_eV": 0.0, "hole_mass_mₑ": 0.47, "hole_masses_by_direction_mₑ": {"along c": 0.26, "along b": 0.5, "normal to the bc plane": 1.9}, "hole_density_of_states_mass_mₑ": 0.61, "effective_density_of_valence_states_at_300_K_per_cm3": 1.2e+19, "valence_top_at": "zone-boundary point k = (0, 1, 0)", "distance_to_the_next_valence_band_eV": 1.16}, "structure": {"cell": {"a": 8.648, "b": 8.611, "c": 6.265, "beta": 131.18}, "sites": [["Au", "4a", 0, 0.0125, 0], ["Ga", "4a", 0.0865, 0.3797, 0.4597], ["S", "4a", 0.1691, 0.38, 0.1793], ["S", "4a", 0.2568, 0.1706, 0.7707]], "relaxed_in": "r²SCAN", "starting_structure": "a calculated one from the Alexandria database"}, "ground_state": {"method": "r²SCAN", "program": "dft", "energy_above_hull_meV_per_atom": 34, "magnetic_order": "none"}, "notes_on_the_results": {"notes": ["The remaining notes are on the crystal's structure and ground state.", "Learned potentials relaxed some other structures of this formula and put them higher, and DFT didn't calculate them, so one may still be lower."]}, "run_times": {"this_property": ["r²SCAN single point with band energies (8 atoms, 60 k-points, bands at 91 k-points): 17 s on 4 vCPUs (AMD EPYC).", "r²SCAN single point with band energies, 4 runs (8 atoms, 60 k-points): from 11 s (bands at 252 k-points) to 16 s (bands at 292 k-points) on 16 vCPUs (AMD EPYC), summing to 53 s.", "BoltzTraP2, band interpolation and Boltzmann transport (8 atoms, 3 bands, 595 irreducible k-points): 5 s on 4 vCPUs (AMD EPYC).", "Together these used 16 vCPU-minutes."]}}